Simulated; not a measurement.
{"formula": "LaMg3Ni2", "space_group": "C2/m", "property": "plasma frequency and Fermi velocity", "method": {"name": "r²SCAN", "program": "The DFT code and BoltzTraP2 26.3.1", "known_error": "In our tests on 28 metals, its plasma frequencies missed the measured ones by 13% in the median and were mostly too high, most of all in the magnets Fe and FeSn, at 1.7 and 2.6 times the measured."}, "notes": ["BoltzTraP2 interpolated the bands from 15939 irreducible k-points. The sums over the Fermi surface are at 300 K, without spin–orbit coupling. The plasma frequency is Drude's, unscreened. All electrons are taken to have one mean free path λ, which isn't calculated. Correlations that make electrons heavier are left out."], "structure": {"cell": {"a": 16.327, "b": 4.009, "c": 8.594, "beta": 120.31}, "sites": [["La", "4i", 0.1385, 0, 0.1944], ["Mg", "4i", 0.0368, 0, 0.7017], ["Mg", "4i", 0.3212, 0, 0.0927], ["Mg", "4i", 0.3824, 0, 0.4898], ["Ni", "4i", 0.2075, 0, 0.7341], ["Ni", "4i", 0.4993, 0, 0.138]], "relaxed_in": "r²SCAN", "starting_structure": "a calculated one from the Alexandria database"}, "values": {"plasma_frequency_eV": 3.53, "rms_fermi_velocity_1e5_m_per_s": 4.33, "resistivity_times_mean_free_path_1e-16_ohm_m2": 18.1, "lowest_plasma_frequency_eV": 3.14, "highest_plasma_frequency_eV": 4.11, "resistivity_times_mean_free_path_along_best_axis_1e-16_ohm_m2": 13.8, "resistivity_times_mean_free_path_along_worst_axis_1e-16_ohm_m2": 22.1}, "ground_state": {"method": "r²SCAN", "program": "dft", "energy_above_hull_meV_per_atom": 80, "magnetic_order": "none"}, "notes_on_the_results": {"notes": ["The plasma frequency is 4.11 eV along b, 3.28 at 19° from the normal to the ab plane and 3.14 at 19° from a, with a root mean square of 3.53. On their own k-mesh, these sums have 0.51 states per eV and atom at the Fermi level.", "The resistivity times λ is 13.8 × 10⁻¹⁶ Ω m² along b, 20.7 at 18° from the normal to the ab plane and 22.1 at 18° from a, with a harmonic mean of 18.1."]}, "run_times": {"this_property": ["r²SCAN single point with band energies, 29 runs (12 atoms, 200 k-points): from 14 s (bands at 111 k-points) to 2.0 min (bands at 1,139 k-points) on 16 vCPUs, summing to 19 min.", "BoltzTraP2, band interpolation and Boltzmann transport, 4 runs (12 atoms, 8 bands): from 4 s (111 irreducible k-points) to 17 s (1,796 irreducible k-points) on 4 vCPUs (Intel Xeon), summing to 34 s.", "BoltzTraP2, band interpolation and Boltzmann transport, 2 runs (12 atoms, 8 bands): 83 s (5,474 irreducible k-points) and 17 min (15,939 irreducible k-points) on 32 vCPUs (Intel Xeon).", "Together these used 15 vCPU-hours."]}}